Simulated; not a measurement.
{"material": "ZrC on InAlAs₂(001)", "family": "semiconductors under one contact", "design": {"semiconductor": "InAlAs2", "face": "(001)", "contact": "ZrC"}, "name": "ZrC on InAlAs₂(001)", "semiconductor": "InAlAs2", "semiconductor_face": "(001)", "contact": "ZrC", "contact_structure": "rock salt", "contact_space_group": "Fm-3m", "spin": "none, so any magnetic order is left out", "terminating_element": null, "segregated_element": null, "method": "Periodic cells of alternating semiconductor and contact, each with two interfaces and its own orientation of the contact, which takes the strain. The learned potential PET-MAD chose each cell's endings and arrangement. Our DFT code then relaxed all but the semiconductor's middle in r²SCAN (PAW, 480 eV). A barrier joins r²SCAN's Fermi level to the bulk's HSE06 band edges through the electrostatic potential in that middle, with spin–orbit coupling in the valence edge. It and the interface energy are means of the cell's two interfaces. The interface energy is against the bulk semiconductor and the strained contact, whose strain energy is the learned potential's, at the chemical potentials given, which are in the middle of any range that is left free, and against the pure element for any added atoms. That with no reservoir has each cell at the potentials that favour it least, of those that the two crystals allow with the difference between the two mixed elements held as given. A relaxation has settled once its forces are under 0.12 eV/Å and the next step promises under 0.03 eV, or once they are under 0.35 eV/Å and two steps have gained under 0.03 eV.", "check_against_measurements": {"summary": "The calculated electron barriers were compared with 84 published values, for cleanly laid metals and a few silicides on 16 semiconductors, and their difference between two semiconductors under one contact was 0.42 eV off (root mean square), or 0.38 eV without two partly finished cases. Diamond, SiC, GaN and ZnO were then set aside, as their barriers had been 0.6 to 1.2 eV off in separate checks of changing the contact, and on the other eleven it was 0.30 eV off, against 0.58 eV for predicting none, with barriers that were 0.16 eV too low on average, and nearly 0.4 eV on ZnS, ZnTe and CdTe. The difference between two contacts on one III–V crystal was worse than predicting none, and so was that between two nitrides or other such compounds on Si or Ge. On Ge, counting a later comparison, six of the seven contacts that were calculated under 0.35 eV measure 0.49 to 0.60. The ordered alloys, InAs, GaSb, AlSb, AlP, BP, BAs, BeTe, CdSe, the polar faces of CdS, compound contacts on any of these but Si and Ge, hole barriers, interface energies and the effect of changing the face are unchecked.", "properties": {"electron barrier": {"bar": "missed, with an error in a change of 0.42 eV, against a bar of 0.40 and 1.50 for predicting no change, once two partly finished cases are counted", "least_change_taken_as_resolved": "0.45 eV"}}, "failed": {"a barrier's change between two contacts on one III–V crystal": "an error in a change of 0.22 eV, against a bar of 0.40 and 0.17 for predicting no change", "a barrier's change between two nitrides or other such compounds on Si or Ge": "an error in a change of 0.36 eV, against a bar of 0.40 and 0.26 for predicting no change"}}, "notes": ["arsenic's chemical potential is against its layers as r²SCAN relaxed them, which lie much further apart than in grey arsenic", "every interface is clean and at 0 K; the search lets the outer 3 to 4 Å of each crystal mix, which for a reactive metal can take up most or all of the contact, as that may be only 11 Å thick", "the search is short and can miss the lowest arrangement, and the barriers have no image lowering or band bending", "the k-mesh is shifted to leave out the zone's centre, so states at a band's very edge aren't sampled; a negative barrier means that the Fermi level lies in the band, and its size is rough", "VASP supplied the band edges' small steps from the k-mesh to the true extrema, and the spin–orbit shift", "the two mixed elements' chemical potentials differ as the energies of formation of InAs and AlAs do, or as nearly as the contact allows", "InAlAs₂ is an ordered crystal, which stands for the alloy with equal parts"], "caution": "Some of these results are doubtful; see the notes after them.", "electron_barrier_eV": 0.43, "hole_barrier_eV": 0.93, "hse06_band_gap_eV": 1.36, "interface_energy_J_per_m2": 0.32, "interface_energy_with_no_reservoir_J_per_m2": 1.55, "values_are": "means over the cells", "cells_without_a_result": 0, "barrier_standard_error_eV": 0.1, "barrier_standard_error_is": "from the difference between a cell's two interfaces", "chemical_potentials_against_the_elements_eV": {"In": -0.37, "Al": -0.85, "As": -0.37, "Zr": -1.07, "C": -1.07}, "cells": [{"contact_face": "(111)", "contact_strains_percent": [1.8, -2.0], "area_angstrom2": 86.3, "formula": "C45Al20As41In18Zr56", "electron_barrier_eV": 0.34, "hole_barrier_eV": 1.02, "interface_energy_J_per_m2": 0.56, "rough_electron_barriers_at_the_semiconductors_upper_and_lower_faces_from_the_field_in_its_middle_eV": [0.51, 0.17], "depth_of_the_deepest_atom_whose_bonding_differs_from_the_bulks_angstrom": 4.8, "k_mesh": [6, 2, 1], "largest_force_eV_per_angstrom": 0.09, "relaxation_settled": true, "thickest_mixed_layer_angstrom": 0.8, "contact_atoms": 101, "contact_atoms_over_3.6_angstrom_from_the_semiconductors": 77, "structure_from_the_learned_potential": {"lattice_angstrom": [[4.156, 4.156, 0.0], [-12.467, 8.311, 0.0], [-0.061, -1.261, 38.988]], "species": ["Zr", "Zr", "Zr", "Zr", "Zr", "Zr", "Zr", "Zr", "Zr", "C", "C", "C", "C", "C", "C", "C", "C", "C", "Zr", "Zr", "Zr", "Zr", "Zr", "Zr", "Zr", "Zr", "Zr", "As", "As", "As", "As", "As", "Zr", "Zr", "In", "In", "In", "Al", "Al", "Al", "Al", "Al", "As", "As", "As", "As", "As", "In", "In", "In", "In", "In", "As", "As", "As", "As", "As", "Al", "Al", "Al", "Al", "Al", "As", "As", "As", "As", "As", "In", "In", "In", "In", "In", "As", "As", "As", "As", "As", "Al", "Al", "Al", "Al", "Al", "As", "As", "As", "As", "As", "In", "In", "In", "In", "In", "As", "As", "As", "As", "As", "Al", "Al", "Al", "Al", "Al", "As", "As", "As", "As", "As", "As", "Zr", "Zr", "Zr", "Zr", "Zr", "Zr", "Zr", "Zr", "Zr", "C", "C", "C", "C", "C", "C", "C", "C", "C", "Zr", "Zr", "Zr", "Zr", "Zr", "Zr", "Zr", "Zr", "Zr", "C", "C", "C", "C", "C", "C", "C", "C", "C", "Zr", "Zr", "Zr", "Zr", "Zr", "Zr", "Zr", "Zr", "Zr", "C", "C", "C", "C", "C", "C", "C", "C", "C", "Zr", "Zr", "Zr", "Zr", "Zr", "Zr", "Zr", "Zr", "Zr", "C", "C", "C", "C", "C", "C", "C", "C", "C"], "cartesian_positions_angstrom": [[-2.182, 6.055, -14.19], [0.121, 3.753, -14.208], [-4.494, 8.354, -14.211], [-3.106, 2.823, -14.195], [-5.415, 5.129, -14.206], [-7.728, 7.433, -14.224], [3.351, 4.674, -14.221], [-10.039, 9.752, -14.22], [-6.8, 10.664, -14.22], [-3.572, 4.66, -12.777], [-5.882, 6.947, -12.744], [-1.279, 2.364, -12.738], [-2.644, 7.885, -12.713], [-0.34, 5.6, -12.709], [-11.433, 8.358, -12.76], [-8.196, 9.264, -12.753], [-4.987, 10.208, -12.738], [1.978, 3.275, -12.737], [-4.037, 6.496, -11.54], [-1.715, 4.215, -11.53], [-9.567, 7.922, -11.594], [-7.312, 5.583, -11.564], [1.514, 5.095, -11.532], [0.543, 1.901, -11.574], [-8.62, 11.148, -11.609], [-0.758, 7.492, -11.555], [-6.35, 8.76, -11.568], [-4.435, 8.356, -9.426], [0.142, 3.748, -9.418], [3.517, 4.595, -9.488], [-7.87, 7.568, -9.424], [-3.511, 4.702, -9.413], [-2.34, 2.401, -8.616], [-5.982, 5.672, -8.755], [-6.408, 10.455, -9.077], [-10.202, 10.102, -9.082], [-1.401, 6.576, -8.752], [-8.287, 8.896, -7.273], [-3.932, 5.121, -6.956], [-4.184, 7.742, -7.069], [0.04, -0.702, -7.328], [0.08, 4.703, -7.16], [-10.391, 8.324, -5.993], [-6.134, 4.215, -6.02], [-6.269, 8.313, -5.911], [2.166, 4.183, -5.972], [-1.979, 4.056, -5.988], [-6.233, 10.389, -4.298], [-2.078, 6.233, -4.298], [-6.233, 6.233, -4.298], [-10.389, 10.389, -4.298], [-2.078, 2.078, -4.298], [-8.311, 6.233, -2.695], [0.0, 6.233, -2.695], [-4.156, 6.233, -2.695], [-8.311, 10.389, -2.695], [0.0, 2.078, -2.695], [-8.311, 8.311, -1.348], [-4.156, 4.156, -1.348], [-4.156, 8.311, -1.348], [0.0, 0.0, -1.348], [0.0, 4.156, -1.348], [-10.389, 8.311, 0.0], [-6.233, 4.156, 0.0], [-6.233, 8.311, 0.0], [2.078, 4.156, 0.0], [-2.078, 4.156, 0.0], [-6.233, 10.389, 1.603], [-2.078, 6.233, 1.603], [-6.233, 6.233, 1.603], [-10.389, 10.389, 1.603], [-2.078, 2.078, 1.603], [-8.311, 6.233, 3.206], [0.0, 6.233, 3.206], [-4.156, 6.233, 3.206], [-8.311, 10.389, 3.206], [0.0, 2.078, 3.206], [-8.311, 8.311, 4.554], [-4.156, 4.156, 4.554], [-4.156, 8.311, 4.554], [0.0, 0.0, 4.554], [0.0, 4.156, 4.554], [-10.386, 8.358, 5.935], [-6.246, 4.179, 5.872], [-6.231, 8.268, 5.875], [2.084, 4.145, 5.94], [-2.077, 4.108, 5.922], [-6.172, 10.358, 7.409], [-2.154, 6.249, 7.417], [-6.271, 6.218, 7.51], [-2.052, 2.045, 7.574], [2.086, 2.113, 7.605], [-0.104, 6.291, 9.012], [-8.168, 10.319, 9.069], [-4.192, 6.231, 9.082], [-8.337, 6.14, 9.128], [0.007, 2.109, 9.291], [-8.179, 8.228, 10.411], [-4.267, 4.172, 10.424], [-12.072, 8.211, 10.441], [-0.336, 4.313, 10.469], [-4.169, 8.23, 10.515], [-2.079, 8.274, 11.882], [-6.263, 7.994, 11.9], [-2.327, 4.632, 11.909], [-10.109, 8.27, 11.932], [1.284, 5.307, 11.967], [2.872, 3.365, 12.004], [-3.645, 3.358, 13.944], [-7.364, 11.273, 13.983], [-2.729, 6.608, 13.97], [-8.26, 8.007, 13.983], [-0.451, 4.3, 14.001], [-5.993, 5.744, 14.009], [1.896, 1.98, 14.037], [-5.039, 8.934, 14.064], [-1.383, 1.029, 14.133], [-4.139, 5.215, 15.118], [-0.907, 6.135, 15.128], [-8.738, 9.83, 15.158], [-9.652, 6.63, 15.166], [-1.851, 2.928, 15.187], [-3.178, 8.48, 15.192], [0.514, 0.577, 15.208], [1.405, 3.825, 15.245], [-6.403, 7.592, 15.243], [-5.516, 3.842, 16.636], [-2.303, 4.753, 16.647], [-6.893, 9.39, 16.664], [-10.125, 8.443, 16.666], [-4.573, 7.082, 16.662], [0.029, 2.456, 16.673], [-7.802, 6.169, 16.668], [0.927, 5.681, 16.676], [3.258, 3.358, 16.692], [-0.439, 4.304, 17.975], [-1.36, 1.068, 17.983], [-2.728, 6.618, 17.966], [-3.661, 3.386, 17.968], [-5.031, 8.93, 17.977], [-5.957, 5.695, 17.969], [-7.347, 11.238, 17.986], [-8.265, 8.007, 17.984], [1.88, 1.994, 17.983], [-4.116, 5.234, 19.356], [-0.89, 6.158, 19.356], [-6.416, 7.546, 19.361], [-3.186, 8.469, 19.357], [-8.733, 9.849, 19.367], [-9.651, 6.62, 19.363], [1.419, 3.849, 19.367], [0.498, 0.617, 19.364], [-1.813, 2.924, 19.36], [-2.266, 4.776, 20.719], [0.964, 5.7, 20.722], [-4.568, 7.084, 20.718], [-5.493, 3.852, 20.718], [-6.878, 9.394, 20.721], [-7.799, 6.16, 20.72], [3.273, 3.391, 20.723], [-10.113, 8.47, 20.722], [0.04, 2.468, 20.722], [-5.948, 5.704, 22.074], [-2.717, 6.628, 22.079], [-8.26, 8.014, 22.074], [-5.025, 8.936, 22.074], [1.894, 2.015, 22.076], [-7.338, 11.248, 22.074], [-0.414, 4.324, 22.081], [-1.338, 1.093, 22.078], [-3.642, 3.398, 22.079], [-4.101, 5.246, 23.467], [-0.872, 6.167, 23.466], [-6.41, 7.546, 23.462], [-3.182, 8.471, 23.464], [-8.722, 9.863, 23.458], [-9.643, 6.628, 23.459], [1.433, 3.858, 23.465], [0.51, 0.632, 23.464], [-1.791, 2.938, 23.468]]}, "structure_relaxed_in_r2scan": {"lattice_angstrom": [[4.156, 4.156, 0.0], [-12.467, 8.311, 0.0], [0.014, -1.16, 38.912]], "species": ["Zr", "Zr", "Zr", "Zr", "Zr", "Zr", "Zr", "Zr", "Zr", "C", "C", "C", "C", "C", "C", "C", "C", "C", "Zr", "Zr", "Zr", "Zr", "Zr", "Zr", "Zr", "Zr", "Zr", "As", "As", "As", "As", "As", "Zr", "Zr", "In", "In", "In", "Al", "Al", "Al", "Al", "Al", "As", "As", "As", "As", "As", "In", "In", "In", "In", "In", "As", "As", "As", "As", "As", "Al", "Al", "Al", "Al", "Al", "As", "As", "As", "As", "As", "In", "In", "In", "In", "In", "As", "As", "As", "As", "As", "Al", "Al", "Al", "Al", "Al", "As", "As", "As", "As", "As", "In", "In", "In", "In", "In", "As", "As", "As", "As", "As", "Al", "Al", "Al", "Al", "Al", "As", "As", "As", "As", "As", "As", "Zr", "Zr", "Zr", "Zr", "Zr", "Zr", "Zr", "Zr", "Zr", "C", "C", "C", "C", "C", "C", "C", "C", "C", "Zr", "Zr", "Zr", "Zr", "Zr", "Zr", "Zr", "Zr", "Zr", "C", "C", "C", "C", "C", "C", "C", "C", "C", "Zr", "Zr", "Zr", "Zr", "Zr", "Zr", "Zr", "Zr", "Zr", "C", "C", "C", "C", "C", "C", "C", "C", "C", "Zr", "Zr", "Zr", "Zr", "Zr", "Zr", "Zr", "Zr", "Zr", "C", "C", "C", "C", "C", "C", "C", "C", "C"], "cartesian_positions_angstrom": [[-2.257, 5.983, -14.201], [0.036, 3.67, -14.214], [-4.578, 8.271, -14.211], [-3.177, 2.752, -14.213], [-5.494, 5.061, -14.214], [-7.802, 7.352, -14.222], [3.276, 4.606, -14.235], [-10.113, 9.68, -14.243], [-6.868, 10.59, -14.239], [-3.655, 4.577, -12.749], [-5.956, 6.888, -12.737], [-1.335, 2.298, -12.745], [-2.728, 7.802, -12.703], [-0.417, 5.522, -12.707], [-11.512, 8.3, -12.756], [-8.268, 9.187, -12.749], [-5.06, 10.146, -12.726], [1.905, 3.206, -12.737], [-4.12, 6.421, -11.523], [-1.792, 4.136, -11.503], [-9.652, 7.856, -11.594], [-7.381, 5.504, -11.549], [1.448, 5.04, -11.545], [0.479, 1.84, -11.563], [-8.693, 11.071, -11.634], [-0.842, 7.399, -11.578], [-6.428, 8.695, -11.547], [-4.508, 8.255, -9.42], [0.088, 3.772, -9.414], [3.53, 4.506, -9.496], [-7.966, 7.536, -9.414], [-3.736, 4.515, -9.387], [-2.42, 2.276, -8.671], [-6.178, 5.558, -8.736], [-6.514, 10.422, -9.076], [-10.242, 10.104, -9.072], [-1.648, 6.478, -8.803], [-8.36, 8.847, -7.27], [-3.927, 5.15, -6.983], [-4.204, 7.724, -7.052], [-0.022, -0.75, -7.312], [-0.013, 4.715, -7.143], [-10.446, 8.306, -5.978], [-6.164, 4.237, -6.026], [-6.317, 8.323, -5.895], [2.121, 4.182, -5.967], [-2.035, 4.062, -5.951], [-6.233, 10.389, -4.298], [-2.078, 6.233, -4.298], [-6.233, 6.233, -4.298], [-10.389, 10.389, -4.298], [-2.078, 2.078, -4.298], [-8.311, 6.233, -2.695], [0.0, 6.233, -2.695], [-4.156, 6.233, -2.695], [-8.311, 10.389, -2.695], [0.0, 2.078, -2.695], [-8.311, 8.311, -1.348], [-4.156, 4.156, -1.348], [-4.156, 8.311, -1.348], [0.0, 0.0, -1.348], [0.0, 4.156, -1.348], [-10.389, 8.311, 0.0], [-6.233, 4.156, 0.0], [-6.233, 8.311, 0.0], [2.078, 4.156, 0.0], [-2.078, 4.156, 0.0], [-6.233, 10.389, 1.603], [-2.078, 6.233, 1.603], [-6.233, 6.233, 1.603], [-10.389, 10.389, 1.603], [-2.078, 2.078, 1.603], [-8.311, 6.233, 3.206], [0.0, 6.233, 3.206], [-4.156, 6.233, 3.206], [-8.311, 10.389, 3.206], [0.0, 2.078, 3.206], [-8.311, 8.311, 4.554], [-4.156, 4.156, 4.554], [-4.156, 8.311, 4.554], [0.0, 0.0, 4.554], [0.0, 4.156, 4.554], [-10.387, 8.356, 5.923], [-6.248, 4.183, 5.866], [-6.228, 8.26, 5.868], [2.087, 4.152, 5.929], [-2.079, 4.11, 5.907], [-6.169, 10.354, 7.404], [-2.16, 6.247, 7.415], [-6.254, 6.217, 7.524], [-2.035, 2.051, 7.576], [2.071, 2.112, 7.599], [-0.098, 6.249, 8.98], [-8.18, 10.33, 9.036], [-4.181, 6.201, 9.102], [-8.332, 6.16, 9.119], [0.011, 2.121, 9.302], [-8.172, 8.256, 10.415], [-4.239, 4.094, 10.441], [-12.095, 8.21, 10.435], [-0.286, 4.328, 10.542], [-4.165, 8.239, 10.514], [-2.072, 8.296, 11.873], [-6.243, 7.995, 11.891], [-2.346, 4.744, 11.906], [-10.111, 8.222, 11.901], [1.152, 5.559, 12.032], [3.024, 3.29, 12.078], [-3.637, 3.399, 13.926], [-7.364, 11.29, 13.974], [-2.724, 6.633, 13.981], [-8.257, 8.005, 13.978], [-0.442, 4.329, 13.974], [-5.99, 5.755, 14.013], [1.907, 1.991, 14.009], [-5.039, 8.951, 14.057], [-1.383, 1.049, 14.096], [-4.145, 5.255, 15.114], [-0.91, 6.157, 15.124], [-8.75, 9.839, 15.146], [-9.634, 6.652, 15.157], [-1.849, 2.954, 15.166], [-3.157, 8.501, 15.168], [0.515, 0.586, 15.188], [1.421, 3.865, 15.204], [-6.402, 7.629, 15.222], [-5.502, 3.868, 16.651], [-2.28, 4.784, 16.642], [-6.887, 9.405, 16.664], [-10.12, 8.48, 16.658], [-4.577, 7.102, 16.66], [0.028, 2.476, 16.66], [-7.81, 6.188, 16.666], [0.943, 5.71, 16.658], [3.266, 3.394, 16.674], [-0.43, 4.332, 17.932], [-1.351, 1.095, 17.946], [-2.726, 6.649, 17.929], [-3.654, 3.415, 17.929], [-5.029, 8.958, 17.949], [-5.952, 5.718, 17.934], [-7.341, 11.264, 17.944], [-8.259, 8.03, 17.946], [1.884, 2.021, 17.942], [-4.11, 5.258, 19.333], [-0.883, 6.182, 19.334], [-6.416, 7.572, 19.337], [-3.186, 8.491, 19.332], [-8.731, 9.876, 19.336], [-9.651, 6.646, 19.334], [1.422, 3.876, 19.331], [0.5, 0.642, 19.333], [-1.809, 2.95, 19.33], [-2.263, 4.803, 20.672], [0.968, 5.728, 20.673], [-4.569, 7.109, 20.676], [-5.491, 3.879, 20.675], [-6.878, 9.42, 20.675], [-7.794, 6.186, 20.68], [3.28, 3.42, 20.675], [-10.11, 8.498, 20.673], [0.045, 2.496, 20.676], [-5.946, 5.729, 22.012], [-2.715, 6.652, 22.024], [-8.258, 8.04, 22.012], [-5.021, 8.962, 22.015], [1.895, 2.041, 22.012], [-7.337, 11.272, 22.009], [-0.412, 4.35, 22.021], [-1.336, 1.12, 22.009], [-3.644, 3.423, 22.02], [-4.101, 5.268, 23.419], [-0.872, 6.192, 23.406], [-6.411, 7.58, 23.413], [-3.183, 8.493, 23.417], [-8.718, 9.893, 23.397], [-9.642, 6.654, 23.4], [1.432, 3.89, 23.413], [0.518, 0.659, 23.407], [-1.794, 2.963, 23.417]]}}, {"contact_face": "(111)", "contact_strains_percent": [5.8, 1.8], "area_angstrom2": 51.8, "formula": "C25Al12As28In11Zr31", "electron_barrier_eV": 0.51, "hole_barrier_eV": 0.85, "interface_energy_J_per_m2": 0.07, "rough_electron_barriers_at_the_semiconductors_upper_and_lower_faces_from_the_field_in_its_middle_eV": [0.4, 0.63], "k_mesh": [6, 4, 1], "largest_force_eV_per_angstrom": 0.051, "relaxation_settled": true, "thickest_mixed_layer_angstrom": 0.9, "contact_atoms": 56, "contact_atoms_over_3.6_angstrom_from_the_semiconductors": 42, "structure_from_the_learned_potential": {"lattice_angstrom": [[4.156, 4.156, 0.0], [-8.311, 4.156, 0.0], [-3.953, 1.258, 40.805]], "species": ["Zr", "Zr", "Zr", "Zr", "Zr", "C", "C", "C", "C", "C", "Zr", "Zr", "Zr", "Zr", "Zr", "As", "As", "As", "Zr", "In", "In", "As", "As", "As", "Al", "Al", "Al", "As", "As", "As", "In", "In", "In", "As", "As", "As", "Al", "Al", "Al", "As", "As", "As", "In", "In", "In", "As", "As", "As", "Al", "Al", "Al", "As", "As", "As", "In", "In", "In", "As", "As", "As", "Al", "Al", "Al", "As", "As", "As", "As", "Zr", "Zr", "Zr", "Zr", "Zr", "C", "C", "C", "C", "C", "Zr", "Zr", "Zr", "Zr", "Zr", "C", "C", "C", "C", "C", "Zr", "Zr", "Zr", "Zr", "Zr", "C", "C", "C", "C", "C", "Zr", "Zr", "Zr", "Zr", "Zr", "C", "C", "C", "C", "C"], "cartesian_positions_angstrom": [[2.34, 2.559, -16.275], [-2.637, 7.549, -16.267], [-3.448, 4.22, -16.248], [-0.985, 1.714, -16.251], [-0.139, 5.061, -16.224], [1.769, 4.492, -14.87], [0.97, 1.183, -14.805], [-3.984, 6.178, -14.776], [-4.809, 2.819, -14.74], [-1.522, 3.694, -14.7], [0.469, 3.113, -13.707], [-5.384, 4.747, -13.69], [3.715, 3.936, -13.669], [-2.142, 5.667, -13.6], [-2.89, 2.29, -13.598], [1.657, 4.343, -11.624], [-7.029, 3.925, -11.608], [-3.483, 4.26, -11.569], [-5.813, 6.163, -10.705], [-2.123, 6.102, -10.039], [-2.106, 2.278, -10.069], [0.269, 2.114, -8.847], [-0.022, 6.218, -8.488], [-4.289, 6.242, -8.502], [-4.191, 4.174, -7.163], [0.0, 0.093, -7.32], [0.055, 4.067, -7.277], [-6.284, 4.163, -5.892], [2.108, 4.172, -5.919], [-2.047, 4.133, -5.925], [-2.078, 6.233, -4.298], [-6.233, 6.233, -4.298], [-2.078, 2.078, -4.298], [-4.156, 2.078, -2.695], [-4.156, 6.233, -2.695], [0.0, 2.078, -2.695], [-4.156, 4.156, -1.348], [0.0, 0.0, -1.348], [0.0, 4.156, -1.348], [-6.233, 4.156, 0.0], [2.078, 4.156, 0.0], [-2.078, 4.156, 0.0], [-2.078, 6.233, 1.603], [-6.233, 6.233, 1.603], [-2.078, 2.078, 1.603], [-4.156, 2.078, 3.206], [-4.156, 6.233, 3.206], [0.0, 2.078, 3.206], [-4.156, 4.156, 4.554], [0.0, 0.0, 4.554], [0.0, 4.156, 4.554], [-6.234, 4.151, 5.929], [2.091, 4.067, 5.899], [-2.092, 4.235, 5.901], [-2.075, 2.073, 7.325], [-2.139, 6.28, 7.595], [-6.181, 6.179, 7.592], [0.082, 6.187, 8.989], [-0.082, 2.077, 9.004], [-4.165, 6.218, 9.347], [0.025, 4.134, 10.362], [-3.835, 3.97, 10.489], [3.856, 4.284, 10.513], [-1.818, 4.018, 11.942], [1.835, 4.576, 11.947], [-5.557, 3.188, 12.002], [-7.016, 5.276, 12.035], [-2.986, 2.462, 13.93], [0.372, 3.26, 13.936], [3.645, 4.152, 14.017], [-2.122, 5.755, 14.059], [-5.501, 4.902, 14.164], [-1.063, 1.877, 15.096], [-0.21, 5.184, 15.105], [2.253, 2.745, 15.161], [-3.515, 4.344, 15.167], [-6.889, 3.547, 15.216], [1.708, 4.653, 16.599], [-1.595, 3.807, 16.603], [-4.074, 6.35, 16.643], [0.879, 1.349, 16.646], [-4.897, 2.983, 16.651], [0.335, 3.268, 17.891], [3.659, 4.104, 17.9], [-2.15, 5.757, 17.893], [-2.986, 2.434, 17.889], [-5.479, 4.93, 17.894], [-3.535, 4.383, 19.261], [-0.216, 5.203, 19.258], [2.284, 2.717, 19.265], [-6.855, 3.552, 19.271], [-1.049, 1.881, 19.258], [-1.602, 3.822, 20.586], [1.724, 4.651, 20.586], [-4.09, 6.316, 20.59], [-4.926, 2.99, 20.587], [0.895, 1.328, 20.589], [-5.472, 4.929, 21.924], [-2.159, 5.76, 21.912], [0.34, 3.263, 21.911], [3.667, 4.097, 21.92], [-2.991, 2.436, 21.906], [-3.543, 4.369, 23.271], [-0.207, 5.206, 23.277], [2.276, 2.714, 23.286], [-6.864, 3.554, 23.287], [-1.035, 1.874, 23.284]]}, "structure_relaxed_in_r2scan": {"lattice_angstrom": [[4.156, 4.156, 0.0], [-8.311, 4.156, 0.0], [-3.932, 1.282, 40.737]], "species": ["Zr", "Zr", "Zr", "Zr", "Zr", "C", "C", "C", "C", "C", "Zr", "Zr", "Zr", "Zr", "Zr", "As", "As", "As", "Zr", "In", "In", "As", "As", "As", "Al", "Al", "Al", "As", "As", "As", "In", "In", "In", "As", "As", "As", "Al", "Al", "Al", "As", "As", "As", "In", "In", "In", "As", "As", "As", "Al", "Al", "Al", "As", "As", "As", "In", "In", "In", "As", "As", "As", "Al", "Al", "Al", "As", "As", "As", "As", "Zr", "Zr", "Zr", "Zr", "Zr", "C", "C", "C", "C", "C", "Zr", "Zr", "Zr", "Zr", "Zr", "C", "C", "C", "C", "C", "Zr", "Zr", "Zr", "Zr", "Zr", "C", "C", "C", "C", "C", "Zr", "Zr", "Zr", "Zr", "Zr", "C", "C", "C", "C", "C"], "cartesian_positions_angstrom": [[2.337, 2.567, -16.287], [-2.647, 7.542, -16.261], [-3.457, 4.223, -16.25], [-0.98, 1.718, -16.249], [-0.134, 5.061, -16.229], [1.773, 4.486, -14.847], [0.956, 1.184, -14.78], [-3.965, 6.194, -14.746], [-4.798, 2.85, -14.705], [-1.513, 3.707, -14.681], [0.481, 3.124, -13.705], [-5.403, 4.776, -13.685], [3.707, 3.94, -13.657], [-2.146, 5.668, -13.584], [-2.89, 2.311, -13.608], [1.632, 4.328, -11.6], [-6.982, 3.92, -11.622], [-3.455, 4.226, -11.573], [-5.822, 6.177, -10.708], [-2.11, 6.093, -10.057], [-2.093, 2.261, -10.069], [0.257, 2.113, -8.834], [-0.02, 6.217, -8.481], [-4.256, 6.234, -8.5], [-4.192, 4.17, -7.17], [-0.004, 0.086, -7.322], [0.05, 4.069, -7.273], [-6.282, 4.164, -5.882], [2.104, 4.169, -5.905], [-2.051, 4.133, -5.915], [-2.078, 6.233, -4.298], [-6.233, 6.233, -4.298], [-2.078, 2.078, -4.298], [-4.156, 2.078, -2.695], [-4.156, 6.233, -2.695], [0.0, 2.078, -2.695], [-4.156, 4.156, -1.348], [0.0, 0.0, -1.348], [0.0, 4.156, -1.348], [-6.233, 4.156, 0.0], [2.078, 4.156, 0.0], [-2.078, 4.156, 0.0], [-2.078, 6.233, 1.603], [-6.233, 6.233, 1.603], [-2.078, 2.078, 1.603], [-4.156, 2.078, 3.206], [-4.156, 6.233, 3.206], [0.0, 2.078, 3.206], [-4.156, 4.156, 4.554], [0.0, 0.0, 4.554], [0.0, 4.156, 4.554], [-6.235, 4.148, 5.928], [2.09, 4.068, 5.895], [-2.094, 4.232, 5.898], [-2.089, 2.071, 7.336], [-2.148, 6.273, 7.6], [-6.19, 6.178, 7.592], [0.063, 6.184, 9.003], [-0.089, 2.065, 9.006], [-4.178, 6.217, 9.354], [0.013, 4.12, 10.382], [-3.866, 3.974, 10.517], [3.86, 4.283, 10.547], [-1.837, 3.989, 11.955], [1.824, 4.593, 11.968], [-5.592, 3.187, 12.022], [-7.021, 5.331, 12.052], [-2.981, 2.442, 13.953], [0.381, 3.266, 13.964], [3.655, 4.136, 14.021], [-2.133, 5.731, 14.074], [-5.492, 4.905, 14.175], [-1.054, 1.847, 15.094], [-0.232, 5.19, 15.11], [2.246, 2.732, 15.156], [-3.527, 4.325, 15.16], [-6.868, 3.558, 15.215], [1.721, 4.654, 16.622], [-1.592, 3.806, 16.628], [-4.081, 6.333, 16.672], [0.882, 1.344, 16.655], [-4.9, 2.978, 16.659], [0.339, 3.269, 17.87], [3.664, 4.099, 17.876], [-2.152, 5.75, 17.869], [-2.977, 2.429, 17.872], [-5.473, 4.936, 17.884], [-3.526, 4.38, 19.257], [-0.206, 5.208, 19.253], [2.283, 2.722, 19.261], [-6.851, 3.559, 19.265], [-1.045, 1.888, 19.256], [-1.589, 3.83, 20.562], [1.739, 4.658, 20.567], [-4.081, 6.332, 20.572], [-4.914, 2.996, 20.562], [0.903, 1.338, 20.572], [-5.459, 4.945, 21.884], [-2.146, 5.776, 21.869], [0.353, 3.277, 21.867], [3.676, 4.11, 21.875], [-2.981, 2.451, 21.871], [-3.523, 4.394, 23.241], [-0.193, 5.227, 23.249], [2.303, 2.731, 23.267], [-6.84, 3.573, 23.268], [-1.019, 1.903, 23.266]]}}], "notes_on_the_results": {"notes": ["in cell 2 the two interfaces together are rich in the semiconductor's anions, as the search could choose among a face's endings and add atoms; a real contact with fewer to draw on could have another barrier", "the search could add or remove atoms at the chemical potentials given, as if from a reservoir, and the interface energy includes what that gained; had the two crystals been their only source, with pure elements left over or the alloy's proportions shifted, the same cells would give 1.55 J/m², or less if those elements reacted in turn", "along (001) this ordered alloy is a stack of pure planes, and the search tried only three of each face's four endings, so which parent compound's layer meets the contact, and a surplus of up to a plane, may come from that limit or from only a slight preference"]}, "run_times": ["structure search with the learned potential PET-MAD, 6 runs (103 to 201 atoms): 498 to 992 s each on 16 vCPUs (AMD EPYC, Intel Xeon).", "r²SCAN relaxation in our DFT code, 2 runs (107 to 180 atoms): 61 to 484 s each on 16 vCPUs (AMD EPYC).", "r²SCAN single point in our DFT code (180 atoms): 292 s on 60 vCPUs (AMD EPYC).", "r²SCAN single point in our DFT code (107 atoms): 386 s on 16 vCPUs (Intel Xeon)."]}